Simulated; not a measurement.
{"formula": "FeTiTe", "space_group": "F-43m", "property": "Raman spectrum", "method": {"name": "harmonic modes at Γ, from force constants, Born charges and Raman tensors by perturbation theory in r²SCAN, with Placzek's formula for a powder's areas at 532 nm and 300 K, off resonance", "program": "The DFT code, with our own scripts for the modes, their symmetries and their areas", "known_error": "In our tests on 40 insulators, half of 110 measured Raman lines were met within 1.4%, and nine in ten within 7%; the line of largest area was the one that is measured strongest in 8 of 10 crystals (whose spectra we took from memory), and no efficiency was set against a measured one."}, "notes": ["Strongest means of largest area. Widths aren't calculated, and a narrow line may stand taller.", "Only a few kinds of bond are examined in naming a mode's motion, so it may also stretch others.", "Stability away from Γ wasn't calculated.", "The values leave out spin–orbit coupling.", "The remaining notes are on the crystal's structure and ground state.", "The gap in r²SCAN is typically 20 to 30% too narrow, by our tests.", "r²SCAN puts the magnetic metals Cr, Fe and Co too low in energy beside many of their compounds, so this crystal's energy above the hull may be too high."], "caution": "Some of these results are doubtful; see the notes after them.", "structure": {"cell": {"a": 5.844}, "sites": [["Fe", "4a", 0, 0, 0], ["Ti", "4c", 0.25, 0.25, 0.25], ["Te", "4d", 0.75, 0.75, 0.75]], "relaxed_in": "r²SCAN", "starting_structure": "a calculated one from the Materials Project"}, "values": {"lines_allowed_by_symmetry": 2, "strongest_line_cm-1": 268, "strongest_line_percent_of_area": 65, "strongest_line_efficiency_1e-9_per_cm_per_sr": 6800, "total_efficiency_1e-9_per_cm_per_sr": 10000, "lines": [{"frequency_cm-1": 235, "symmetry": "T2", "area_percent_of_strongest": 54, "kinetic_energy_and_motion": "Ti 51%, Te 40%"}, {"frequency_cm-1": 268, "symmetry": "T2", "area_percent_of_strongest": 100, "kinetic_energy_and_motion": "Fe 67%, Ti 28%; stretches Fe–Te"}], "optical_modes_by_where_symmetry_allows_them": {"Raman and infrared": "2T2"}, "mean_electronic_permittivity": 19.22}, "ground_state": {"method": "r²SCAN", "program": "dft", "energy_above_hull_meV_per_atom": 150, "magnetic_order": "none"}, "notes_on_the_results": {"notes": ["With a least direct gap of only 1.74 eV in r²SCAN, the Raman strengths are rough, and in our test a gap of 1.2 eV gave ZnO the wrong strongest line. They grow fast as a gap narrows, so any error in the gap shows in them, and a laser of 2.33 eV that is near the real gap, or above it, gives other strengths, by resonance.", "Polar modes are given at their transverse frequencies, with only the Raman area that is scattered within about 15 cm⁻¹ of those. Their longitudinal and oblique waves scatter at other frequencies, up to 363 cm⁻¹, and are left out of the lines, the total and the shares."]}, "run_times": {"this_property": ["r²SCAN DFPT Γ-point phonons, permittivity and Born charges with their ground state (3 atoms, 7×7×7 k-mesh, further k-points of its own for the field's response): 13 s on 4 vCPUs (AMD EPYC).", "r²SCAN DFPT Raman tensors and χ⁽²⁾ with their ground state (3 atoms, 6×6×6 k-mesh, further k-points of its own for the field's response): 13 s on 16 vCPUs (AMD EPYC).", "Together these used 4.3 vCPU-minutes."]}}